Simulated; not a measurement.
{"stack_from_the_bottom_up": "NiAl(110) | about 12 F atoms per nm² | NiAl(110)", "subject": "The electrical resistance and the adhesion of a join that holds foreign atoms, such as an etch, a precursor or the air leaves, as at the floor of a via in a chip's wiring.", "series": ["Conductors on both sides of about 12 F atoms per nm² (what changes is the conductor)", "F between two crystals of NiAl(110) (what changes is its amount)", "About 12 foreign atoms per nm² between two crystals of NiAl(110) (what changes is their element)"], "method": {"structure": "Plane-wave PAW r²SCAN in our DFT code, at 0 K, with a smooth cutoff centred on 570 eV and no spin–orbit coupling. The slab has 117 atoms and 58 Å², with vacuum beyond it and a dipole correction. Its crystals share one plane lattice, at which each bulk was relaxed along the normal. Each lead's outer planes keep that bulk's spacing, and the upper ones move as one block. The rest was relaxed with 12 k-points in the plane and 0.2 eV of Gaussian smearing, without spin.", "search": "The learned potentials PET-MAD-XS and PET-MAD proposed forms, in 2,880 relaxations and short anneals. Those varied each crystal's translation and twin, the foreign atoms' places, those of a compound's unlike atoms, and the number of each lead's atoms at its face (by whole formula units), which come from or go to its bulk. The first, independent searches ended 0.03, 0.12, 0.15 and 0.38 J/m² over PET-MAD's lowest, and others went on from their forms, so a lower one may well exist. r²SCAN relaxed 13 forms, and the lowest that kept both leads' crystals whole is given. The faces, their orientation and the repeat were chosen, and the foreign atoms were kept at the join and from forming a gas's molecules, so their loss wasn't tried.", "resistance": "Landauer transmission at zero bias between two semi-infinite perfect crystals, from plane-wave PAW DFT in our DFT code, in r²SCAN, PBEsol and LAK (the meta-GGA of Lebeda, Aschebrock and Kümmel), all on one structure. The junction's potential comes from a slab of 217 atoms, with about 15 Å or more of each crystal, k-points that span 38 Å or more, a Gaussian smearing of 0.1 eV and no search for lower electronic states. Each crystal's potential comes from a bulk run of its own. The plane waves fade out smoothly around 570 eV in r²SCAN, 510 eV in PBEsol and 570 eV in LAK. The conductance per area, G, is averaged over the electrons' energies at 300 K, with the atoms at rest, and is summed over 86 inequivalent k-points in r²SCAN, on a fixed mesh of 14×12. With G₁ and G₂ the perfect crystals' ballistic conductances, the specific resistance is 1/G − (1/G₁ + 1/G₂)/2, a formula that takes the arriving electrons' directions to be randomised. 1 fΩ m² is 10⁻¹⁵ Ω m².", "adhesion": "The work of separation is the least that was found for a cut at the join, with the foreign atoms free to take any place on either face, so a fast crack may need more. The leads' atoms only relax after each such move, though that can rebuild a face. None comes from or goes to the bulk on parting, so the faces keep any vacancies of the join. The potentials relaxed 1,106 partings, and r²SCAN their best 6. Those came from two independent searches, whose works agreed within 0.01 J/m². They tried other places for the foreign atoms only in cuts that ran among them or within about a plane of the nearest, though then from any depth, and only relaxed the other cuts. Each half keeps the stack's plane lattice, and was shaken and relaxed by r²SCAN, with no other search for reconstructions. The energies are single points with 30 k-points and 0.15 eV of smearing, extrapolated to none, each with a search for lower electronic states, which tries other magnetic orders in r²SCAN only. PBEsol and RPBE use r²SCAN's structures, scaled evenly to their own mean volume of the two leads."}, "checks_and_errors": {"resistance": "This method missed its lab check. On sharp joins of 27 pairs of elemental metals, the main method differed from the resistances measured in cold, mostly sputtered multilayers by a factor of 1.8 on average, with 16 too high, and several off by over threefold. A magnet counted by a quarter of the sum of its two spins' resistances. Without the 4 pairs that mix most in those samples the mean factor was 1.6. Where two pairs' measurements differ by over 75%, it ordered them rightly 83% of the time. Through a layer of h-BN it was many orders of magnitude under the one measurement, whose transferred sheet may not have been in clean contact. We found no usable measurement for a conducting liner, a residue or a compound's join. As a second code, SIESTA with TBtrans repeated 88 of our smaller junctions in PBEsol, on the same structures and by the same formula. Of those, 53 had a liner or residue, and 81 were drawn at random. It gave no result on 2 more. It hadn't finished 2 more. Our DFT code's whole resistance differed from SIESTA's by a median 1.9%, and by at most 17%.", "adhesion": "Works of adhesion missed our lab check, on 12 similar pairs, nearly all with Cu. Clean cells at 0 K differed from the measurements, most of which were made hot, by 99% of their size on average (10 too high).", "our_tests_of_these_stacks": "In 12 stacks, longer leads with refined k-points moved the resistance by under 4%, but by 9% through graphene. In eight, denser k-points moved the work by under 1%. The structure is far less sure. Nearly tied forms have differed twofold in resistance. In ten such joins a repeat of 1.6 to 2 times the area, with nearly the same amount, changed the resistance by a median 11% and by up to 33%. It changed the work by a median 11% and by up to 43%, except that the weakest join's doubled. Those changes include any misses of the searches. In 12 drawn at random, a search of twice the effort from another seed ended over 0.01 J/m² lower twice and higher twice, by up to 0.09 J/m² (about 4% of a typical work). ", "limits": "A join with foreign atoms is in the lowest form that was found with the conductors' faces free to rearrange, and not as a process would leave it. Leads of one conductor are aligned or twinned, so their clean join has no ordinary grain boundary and little or no resistance, whereas two conductors' has its own. The repeat is too small for wide islands. Semilocal functionals can make an oxide or a halide conduct too well."}, "layers_in_r²SCAN": {"lower NiAl": {"crystal": "CsCl type", "surface_cells": 5, "principal_strains_in_the_plane_percent": [0.0, 0.0], "strain_along_the_normal_percent": 0.0}, "F": {"atoms": {"F": 7}, "atoms_per_nm2": 12.1, "range_of_their_heights_A": 2.27}, "upper NiAl": {"crystal": "CsCl type", "surface_cells": 5, "principal_strains_in_the_plane_percent": [0.0, 0.0], "strain_along_the_normal_percent": 0.0, "least_angle_between_its_closest_rows_and_those_of_the_crystal_below_deg": 0}, "the_conductor's_atoms_at_the_join_beyond_two_perfect_faces": 10}, "resistance": {"by_method": {"r²SCAN": {"specific_resistance_fOhm_m2": 3.06, "conductance_per_fOhm_m2": 0.2481, "perfect_crystal's_ballistic_conductance_per_fOhm_m2": 1.03, "percent_of_channels_reflected": 75.8, "change_in_the_resistance_on_every_other_k_point_percent": 1.6}, "PBEsol": {"specific_resistance_fOhm_m2": 2.9, "conductance_per_fOhm_m2": 0.2581, "perfect_crystal's_ballistic_conductance_per_fOhm_m2": 1.03, "percent_of_channels_reflected": 75.0, "change_in_the_resistance_on_every_other_k_point_percent": 1.9}, "LAK": {"specific_resistance_fOhm_m2": 3.26, "conductance_per_fOhm_m2": 0.236, "perfect_crystal's_ballistic_conductance_per_fOhm_m2": 1.02, "percent_of_channels_reflected": 77.0, "change_in_the_resistance_on_every_other_k_point_percent": 1.3}}, "range_across_methods_as_percent_of_their_mean": 11.6, "what_it_adds_to_a_via_of_10_by_10_nm_in_r²SCAN_ohm": 30.6}, "adhesion": {"the weakest cut": {"work_of_separation_J_m2": {"r²SCAN": 1.17, "PBEsol": 1.16, "RPBE": 0.62}, "F_atoms_on_each_half": {"lower": 3, "upper": 4}, "outer_layers_of_each_relaxed_half_ending_at_its_face": {"lower": "5 Al + 5 Ni / 1 Ni / 1 Al + 1 F / 2 F", "upper": "6 Ni + 4 Al / 5 Al + 3 Ni / 4 F"}, "work_functions_of_the_parted_faces_in_r²SCAN_eV": {"lower half": 5.56, "upper half": 4.74}}}, "other_low_forms": [{"r²SCAN_energy_over_the_given_form_J_m2": 0.012, "r²SCAN_specific_resistance_fOhm_m2": 3.12}, {"r²SCAN_energy_over_the_given_form_J_m2": 0.036, "r²SCAN_specific_resistance_fOhm_m2": 2.73}], "with_copper_for_comparison": {"Cu(111) | about 12 F atoms per nm² | Cu(111)": {"specific_resistance_fOhm_m2": {"r²SCAN": 7.28, "PBEsol": 5.75, "LAK": 8.0}, "work_of_separation_J_m2": {"r²SCAN": 0.87, "PBEsol": 0.69, "RPBE": 0.22}}}, "bonds_and_charges_in_r²SCAN": {"F": {"its_atoms": {"F": {"atoms": 7, "mean_bader_charge_e": -0.96}}, "their_neighbours": {"F-F": {"shortest_A": 2.42}, "F-Al": {"shortest_A": 1.77, "within_2.14_A": {"for_each_atom": 2.0, "mean_A": 1.82}}, "F-Ni": {"shortest_A": 2.79}}, "the_leads'_atoms_within_its_range_of_heights": {"Al": {"atoms": 6, "mean_bader_charge_e": 2.05}, "Ni": {"atoms": 4, "mean_bader_charge_e": -1.56}}, "the_leads'_atoms_that_it_touches_beyond_that_range": {"Al": {"atoms": 3, "mean_bader_charge_e": 1.93}}}, "the leads' deeper relaxed planes": {"lower NiAl": {"Al": {"atoms": 10, "mean_bader_charge_e": 1.95}, "Ni": {"atoms": 10, "mean_bader_charge_e": -1.87}}, "upper NiAl": {"Ni": {"atoms": 10, "mean_bader_charge_e": -1.83}, "Al": {"atoms": 10, "mean_bader_charge_e": 1.94}}}, "net_bader_charge_e_per_nm2": {"F": -11.6}}, "notes": ["From the bottom up, the repeat's layers of atoms around the F are 5 Al + 5 Ni / 5 Al + 5 Ni / 7 F + 6 Al + 4 Ni (over 2.3 Å) / 6 Ni + 4 Al / 5 Al + 5 Ni, with 2.0, 3.2, 2.9 and 2.0 Å between their mean heights. The plane there that the fewest bonds between the leads' atoms cross has 39% as many as in the lower crystal, counting a bond as fading from 2.55 to 2.85 Å.", "On parting, 1 Al + 1 Ni of the leads moved by over 1 Å (up to 3.4), and the work includes whatever that rebuilding gains.", "r²SCAN found moments of up to 0.7 μB in the lower half, counting the slab's far faces. The other methods' single points lost them, so those moments may be an artefact of r²SCAN."], "structure": {"about": "The relaxed slab. Its first 20 atoms and its next 20 are perfect crystal, which the lower and the upper lead continue.", "cell_A": [[7.0148, 0.0, 0.0], [2.3382, 8.267, 0.0], [0.0, 0.0, 36.0]], "atoms_A": [["Al", 7.015, 2.48, 8.525], ["Al", 2.338, 5.787, 8.525], ["Al", 2.338, 0.827, 8.525], ["Al", 4.676, 4.133, 8.525], ["Al", 7.015, 7.44, 8.525], ["Ni", 4.676, 1.653, 8.525], ["Ni", 7.015, 4.96, 8.525], ["Ni", 0.0, 0.0, 8.525], ["Ni", 2.338, 3.307, 8.525], ["Ni", 4.676, 6.614, 8.525], ["Al", 5.846, 0.827, 6.5], ["Al", 1.169, 4.133, 6.5], ["Al", 3.507, 7.44, 6.5], ["Al", 3.507, 2.48, 6.5], ["Al", 5.846, 5.787, 6.5], ["Ni", 3.507, 0.0, 6.5], ["Ni", 5.846, 3.307, 6.5], ["Ni", 8.184, 6.614, 6.5], ["Ni", 1.169, 1.653, 6.5], ["Ni", 3.507, 4.96, 6.5], ["Ni", 3.725, 5.409, 26.678], ["Ni", 1.387, 2.102, 26.678], ["Ni", 8.402, 7.062, 26.678], ["Ni", 6.064, 3.755, 26.678], ["Ni", 3.725, 0.449, 26.678], ["Al", 1.387, 4.582, 26.678], ["Al", 6.064, 1.275, 26.678], ["Al", 6.064, 6.235, 26.678], ["Al", 3.725, 2.929, 26.678], ["Al", 3.725, 7.889, 26.678], ["Ni", 2.556, 3.755, 28.703], ["Ni", 0.218, 0.449, 28.703], ["Ni", 7.233, 5.409, 28.703], ["Ni", 4.895, 2.102, 28.703], ["Ni", 4.895, 7.062, 28.703], ["Al", 7.233, 2.929, 28.703], ["Al", 7.233, 7.889, 28.703], ["Al", 4.895, 4.582, 28.703], ["Al", 2.556, 1.275, 28.703], ["Al", 2.556, 6.235, 28.703], ["Al", 3.522, 7.479, 14.721], ["Al", 3.484, 2.424, 14.571], ["Al", 5.865, 5.768, 14.607], ["Al", 5.862, 0.868, 14.533], ["Al", 8.179, 4.144, 14.776], ["Ni", 8.205, 6.664, 14.525], ["Ni", 1.178, 1.648, 14.412], ["Ni", 3.546, 4.945, 14.613], ["Ni", 5.851, 8.214, 14.546], ["Ni", 5.73, 3.32, 14.474], ["Al", 2.351, 5.778, 12.588], ["Al", 2.341, 0.801, 12.548], ["Al", 4.648, 4.136, 12.544], ["Al", 7.014, 7.431, 12.553], ["Al", 6.99, 2.485, 12.563], ["Ni", 7.032, 4.945, 12.637], ["Ni", 2.357, 8.237, 12.547], ["Ni", 2.311, 3.326, 12.607], ["Ni", 4.663, 6.598, 12.585], ["Ni", 4.644, 1.637, 12.517], ["Al", 1.162, 4.131, 10.56], ["Al", 3.512, 7.431, 10.537], ["Al", 3.487, 2.485, 10.542], ["Al", 5.852, 5.778, 10.561], ["Al", 5.844, 0.817, 10.539], ["Ni", 5.838, 3.306, 10.535], ["Ni", 8.189, 6.604, 10.544], ["Ni", 1.154, 1.643, 10.546], ["Ni", 3.505, 4.961, 10.539], ["Ni", 3.51, -0.006, 10.536], ["Ni", 4.971, 2.083, 20.752], ["Ni", 4.801, 7.023, 20.749], ["Ni", 2.678, 3.758, 20.741], ["Ni", 7.1, 0.418, 20.643], ["Ni", 7.207, 5.455, 20.739], ["Al", 2.724, 1.184, 20.41], ["Al", 2.51, 6.225, 20.71], ["Al", 7.25, 2.957, 20.573], ["Al", 6.017, 6.351, 18.78], ["Al", 4.902, 4.536, 20.544], ["Ni", 3.72, 0.441, 22.61], ["Ni", 3.741, 5.416, 22.689], ["Ni", 1.443, 2.065, 22.452], ["Ni", 8.342, 7.077, 22.66], ["Ni", 6.085, 3.763, 22.607], ["Al", 3.684, 7.908, 22.646], ["Al", 1.409, 4.557, 22.643], ["Al", 6.071, 1.254, 22.667], ["Al", 6.051, 6.257, 22.64], ["Al", 3.749, 2.925, 22.67], ["Ni", 4.879, 7.069, 24.658], ["Ni", 2.578, 3.777, 24.677], ["Ni", 0.204, 0.44, 24.681], ["Ni", 7.237, 5.401, 24.641], ["Ni", 4.91, 2.107, 24.677], ["Al", 2.541, 6.243, 24.662], ["Al", 7.263, 2.916, 24.622], ["Al", 7.212, 7.895, 24.671], ["Al", 4.914, 4.581, 24.668], ["Al", 2.551, 1.286, 24.626], ["Ni", 7.147, 7.91, 20.489], ["Al", 7.167, 7.261, 16.606], ["Ni", 8.359, 6.65, 18.717], ["Al", 3.437, 8.017, 18.211], ["Ni", 4.833, 6.523, 16.621], ["Al", 5.604, 1.375, 18.588], ["Ni", 3.716, 5.729, 18.697], ["F", 2.997, 3.188, 17.41], ["F", 7.085, 1.088, 17.556], ["F", 2.327, 1.009, 18.608], ["F", 7.82, 3.964, 16.557], ["Al", 1.754, 4.378, 18.044], ["F", 4.618, 0.72, 17.265], ["Ni", 2.459, 6.3, 16.607], ["Al", 4.426, 4.171, 16.803], ["F", 5.463, 2.995, 17.675], ["F", 7.761, 3.149, 18.83]]}, "run_times": ["r²SCAN relaxation of a bulk crystal, in our DFT code (2 atoms): 9 s on 16 vCPUs (AMD EPYC).", "r²SCAN relaxation of the bulk crystals on their common plane lattice, in our DFT code (2 atoms): 16 s on 16 vCPUs (AMD EPYC).", "search for the stack's forms with the learned potentials PET-MAD-XS and PET-MAD, 10 runs (111 to 119 atoms): 1,394 to 5,026 s each on 16 vCPUs (AMD EPYC, Intel Xeon).", "r²SCAN relaxation of the stack, in our DFT code, 13 runs (111 to 119 atoms): 147 to 574 s each on 16 vCPUs (AMD EPYC, Intel Xeon).", "r²SCAN single point of a strained bulk crystal, in our DFT code (2 atoms): 15 s on 16 vCPUs (AMD EPYC).", "r²SCAN single point, in our DFT code, 3 runs (117 atoms): 1,669 to 4,155 s each on 32 vCPUs (AMD EPYC, Intel Xeon).", "search for the weakest cut with the learned potentials PET-MAD-XS and PET-MAD, 2 runs (117 atoms): 500 to 631 s each on 16 vCPUs (AMD EPYC).", "r²SCAN relaxation of one of the parted halves, in our DFT code, 13 runs (53 to 64 atoms): 83 to 260 s each on 16 vCPUs (AMD EPYC, Intel Xeon).", "r²SCAN single point, in our DFT code, 3 runs (55 to 62 atoms): 945 to 2,579 s each on 16 vCPUs (AMD EPYC, Intel Xeon).", "PBEsol relaxation of a bulk crystal, in our DFT code (2 atoms): 12 s on 16 vCPUs (AMD EPYC).", "PBEsol single point, in our DFT code, 2 runs (55 to 62 atoms): 229 to 409 s each on 16 vCPUs (AMD EPYC, Intel Xeon).", "RPBE relaxation of a bulk crystal, in our DFT code (2 atoms): 18 s on 16 vCPUs (AMD EPYC).", "RPBE single point, in our DFT code, 2 runs (55 to 62 atoms): 233 to 258 s each on 16 vCPUs (AMD EPYC).", "PBEsol single point, in our DFT code (117 atoms): 29 s on one H100.", "RPBE single point, in our DFT code (117 atoms): 26 s on one H100.", "r²SCAN transmission in our DFT code, 3 runs (217 atoms): 88 to 122 s each on one H100.", "PBEsol transmission in our DFT code (217 atoms): 73 s on one H100.", "LAK transmission in our DFT code (217 atoms): 114 s on one H100."]}